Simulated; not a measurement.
{"formula": "Sr2AlGe2", "space_group": "C2/m", "property": "plasma frequency and Fermi velocity", "method": {"name": "r²SCAN", "program": "The DFT code and BoltzTraP2 26.3.1", "known_error": "In our tests on 28 metals, its plasma frequencies missed the measured ones by 13% in the median and were mostly too high, most of all in the magnets Fe and FeSn, at 1.7 and 2.6 times the measured."}, "notes": ["BoltzTraP2 interpolated the bands from 614 irreducible k-points. The sums over the Fermi surface are at 300 K, without spin–orbit coupling. The plasma frequency is Drude's, unscreened. All electrons are taken to have one mean free path λ, which isn't calculated. Correlations that make electrons heavier are left out."], "structure": {"cell": {"a": 11.881, "b": 4.522, "c": 11.072, "beta": 114.08}, "sites": [["Sr", "4i", 0.1053, 0, 0.4112], ["Sr", "4i", 0.2853, 0, 0.8472], ["Al", "4i", 0.4427, 0, 0.1874], ["Ge", "4i", 0.0423, 0, 0.915], ["Ge", "4i", 0.3895, 0, 0.3835]], "relaxed_in": "r²SCAN", "starting_structure": "a calculated one from the Alexandria database"}, "values": {"plasma_frequency_eV": 2.28, "rms_fermi_velocity_1e5_m_per_s": 3.75, "resistivity_times_mean_free_path_1e-16_ohm_m2": 37.8, "lowest_plasma_frequency_eV": 1.94, "highest_plasma_frequency_eV": 2.64, "resistivity_times_mean_free_path_along_best_axis_1e-16_ohm_m2": 28.7, "resistivity_times_mean_free_path_along_worst_axis_1e-16_ohm_m2": 50.1}, "ground_state": {"method": "r²SCAN", "program": "dft", "energy_above_hull_meV_per_atom": 72, "magnetic_order": "none"}, "notes_on_the_results": {"notes": ["The plasma frequency is 2.64 eV along b, 2.20 at 11° from [101] and 1.94 at 7° from [10−1], with a root mean square of 2.28. On their own k-mesh, these sums have 0.38 states per eV and atom at the Fermi level.", "The resistivity times λ is 28.7 × 10⁻¹⁶ Ω m² along b, 40.7 at 13° from the normal to the ab plane and 50.1 at 13° from a, with a harmonic mean of 37.8."]}, "run_times": {"this_property": ["r²SCAN single point with band energies, 5 runs (10 atoms, 200 k-points): from 9 s (bands at 82 k-points) to 22 s (bands at 320 k-points) on 16 vCPUs (AMD EPYC), summing to 81 s.", "BoltzTraP2, band interpolation and Boltzmann transport, 3 runs (10 atoms, 5 bands): from 4 s (82 irreducible k-points) to 4 s (614 irreducible k-points) on 4 vCPUs (AMD EPYC), summing to 12 s.", "Together these used 22 vCPU-minutes."]}}